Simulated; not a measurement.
{"formula": "CrCoNi2", "space_group": "Pmmn", "property": "magnetocrystalline anisotropy and orbital moments", "method": {"name": "r²SCAN with spin–orbit coupling, in the projected form, by second variation, summed by tetrahedra", "program": "dft", "known_error": "On 20 ferromagnetic metals in our tests, given their measured structures and orders, it had the measured easy direction for 16 and the anisotropy constant within a factor of two for 10, but another order can reverse its sign. r²SCAN has no unique form for spins that can tilt. On 60 random magnets with small cells, in the DFT code but with smearing, older PAW data and coarser k-meshes, the spin–orbit part in its multicollinear form, which we trust less, differed from the projected form's by a median of 21%, and had the other sign for 6. In the projected form, second variation came within 10% of self-consistent runs for 56 of the 58 of those that had both."}, "notes": ["The anisotropy is for 0 K, and includes the dipolar energy. We haven't tested the orbital moments against measurements.", "The remaining notes are on the crystal's structure and ground state.", "r²SCAN puts the magnetic metals Cr, Fe and Co too low in energy beside many of their compounds, so one that has been made can seem unstable, most of all where that element is among its competing phases.", "r²SCAN can give a metal moments that are too large, or that the real one lacks, and can choose the wrong order."], "values": {"anisotropy_constant_MJ_per_m3": 0.63, "anisotropy_energy_meV_per_magnetic_atom": 0.087, "easy_axis": "c", "hard_axis": "b", "direction_is_clear_of_the_k_point_error": true, "orbital_moments_μB": {"spins along c": {"Cr": 0.002, "Co": 0.068, "Ni": 0.016}, "spins along a": {"Cr": 0.003, "Co": 0.07, "Ni": 0.018}}}, "structure": {"origin_choice": 2, "cell": {"a": 4.055, "b": 4.981, "c": 4.352}, "sites": [["Cr", "2a", 0.25, 0.25, 0.1612], ["Co", "2b", 0.25, 0.75, 0.1695], ["Ni", "4e", 0.25, 0.0033, 0.6599]], "relaxed_in": "r²SCAN", "starting_structure": "a calculated one from the Alexandria database"}, "ground_state": {"method": "r²SCAN", "program": "dft", "energy_above_hull_meV_per_atom": 96, "magnetic_order": "antiferromagnetic"}, "notes_on_the_results": {"notes": ["In the calculated order, spins are opposed in half of the Co–Cr pairs at 2.49 Å and in all of the Cr–Cr pairs at 3.50 Å. The real crystal's pattern can be another.", "Spin–orbit coupling is added to the collinear state by second variation. In r²SCAN the spin moments within atomic spheres are Cr ±2.21, Co ±1.82, Ni ±0.33 μB. The magnetic atoms are taken to be those of Cr and Co.", "The easiest direction is c. Spins along a cost 0.087 meV per magnetic atom more, and along b, the hardest, 0.092. The barrier between the first two is K = 0.63 MJ/m³, to within about 0.03 from the k-points and how they are summed.", "In meV per magnetic atom, the energy along a less that along c is made of +0.104 from spin–orbit coupling in second variation with smearing, +0.007 from removing the smearing and −0.025 from the dipolar fields between the atoms (without a sample's shape). Half the change in each element's spin–orbit energy is Cr +0.018, Co +0.053, Ni +0.034. That splits what two elements cause together equally between them, and would add up to the first part if second order were exact.", "Orbital moments are means over a site's atoms, projected on orthogonalised (Löwdin) atomic orbitals, in second variation, and positive where parallel to the atom's spin.", "The dipolar part is summed over the spin density of the run without spin–orbit coupling. It leaves out each atom's field on itself, taking an atom to be all the points that lie nearest to it.", "In its projected form, r²SCAN sees the spin density only along the direction that is being tested, so a tilt of the spins away from that direction has no exchange field.", "The finest k-mesh has 2,048 points. The directions' energies are summed on it by tetrahedra, which have no smearing but converge more slowly with the k-mesh. The density, the spin and orbital moments and the elements' shares have a Gaussian smearing of 0.1 eV. The PAW data and the cutoff, of 561 eV, are the defaults of the DFT code."]}, "run_times": {"this_property": ["r²SCAN single point (16 atoms, 256 k-points, spin-polarised): 30 s on 8 vCPUs (Intel Xeon).", "NumPy and SciPy, dipolar sum over the spin density: 5 s on 8 vCPUs (Intel Xeon).", "r²SCAN single point with force-theorem magnetic anisotropy, continued from the converged state (16 atoms, 256 k-points, 2,048-point k-mesh for the non-self-consistent bands, spin-polarised): 7.9 min on 8 vCPUs (Intel Xeon).", "Together these used 68 vCPU-minutes."]}}